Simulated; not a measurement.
{"formula": "CuScO2", "space_group": "R-3m", "property": "electric field gradients and quadrupole couplings", "method": {"name": "r²SCAN", "program": "dft", "known_error": "In our tests on 74 crystals, 83 quadrupole couplings of various elements lay typically 10% from the measured ones, and within 25% four times in five, though small ones can be far off."}, "notes": ["The gradients are for atoms at rest. Vzz is the tensor's principal value of largest size. A coupling is the size of eQVzz/h, for the isotope's tabulated quadrupole moment Q (Stone, IAEA, INDC(NDS)-0833, 2021).", "The remaining notes are on the crystal's structure and ground state.", "r²SCAN binds monovalent Cu in oxides too weakly against divalent Cu and the metal, by about 0.1 eV for each Cu atom in our test against measurement. So it makes Cu₂O unstable against CuO and Cu, though the real one is stable.", "r²SCAN puts Cu's and Ag's filled d levels too high, so such a compound's gap is typically 0.8 to 1.5 eV too narrow, and can close."], "values": {"sites": {"Cu": {"Vzz_1e21_V_per_m2": -8.52, "asymmetry": 0.0, "Vzz_axis": "along c (towards a neighbouring O)", "isotope": "63Cu", "quadrupole_coupling_size_MHz": 45.3, "highest_NQR_line_MHz": 22.7}, "Sc": {"Vzz_1e21_V_per_m2": 3.8, "asymmetry": 0.0, "isotope": "45Sc", "quadrupole_coupling_size_MHz": 20.2, "highest_NQR_line_MHz": 4.33}, "O": {"Vzz_1e21_V_per_m2": 4.17, "asymmetry": 0.0, "isotope": "17O", "quadrupole_coupling_size_MHz": 2.58, "highest_NQR_line_MHz": 0.775}}}, "structure": {"cell": {"a": 3.216, "c": 17.031}, "sites": [["Cu", "3a", 0, 0, 0], ["Sc", "3b", 0, 0, 0.5], ["O", "6c", 0, 0, 0.107]], "relaxed_in": "r²SCAN", "starting_structure": "a measured one from the Crystallography Open Database"}, "ground_state": {"method": "r²SCAN", "program": "dft", "energy_above_hull_meV_per_atom": 12, "magnetic_order": "none"}, "notes_on_the_results": {"notes": ["By Löwdin's projections, Cu's d orbitals hold 9.65 electrons, and dxy + dx²−y² − (dxz + dyz)/2 − dz² is +0.31, with z along the axis of Vzz. These counts move charge from anions to cations, so they compare only between sites with like neighbours, and to about 0.03 electron. A positive imbalance makes Vzz more positive, but uneven p orbitals, which aren't counted, often outweigh it."]}, "run_times": {"this_property": ["r²SCAN single point with electric field gradients (4 atoms, 864 k-points): 5 s on 4 vCPUs (Intel Xeon).", "r²SCAN single point (4 atoms, 864 k-points): 3 s on 4 vCPUs (AMD EPYC).", "Together these used 32 vCPU-seconds."]}}